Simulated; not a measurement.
{"formula": "NaLa(SO4)2·H2O", "space_group": "P3_121", "property": "dielectric response", "method": {"name": "r²SCAN perturbation theory, at 0 K", "program": "dft", "known_error": "In our tests against measurements, in r²SCAN, electronic permittivities of main-group and closed-shell compounds were typically 4% too high (65 crystals), but no tested crystal was molecular or hydrogen-bonded."}, "notes": ["Harmonic stretches of bonds to H lie several per cent above the real ones.", "The indices and the reflectance, at normal incidence, hold well below the gap and above the vibrations, and the polarisability is by Clausius and Mossotti's relation. A single permittivity is a mean over directions, and the single index and the reflectance follow from the mean electronic permittivity. The principal indices are listed lowest first, and the birefringence is their spread.", "Tensors have x along a and y in the plane of a and b, and a Born tensor is that of the atom at its site's listed position, with a row for each direction of the field. An element's sites are numbered in the structure's order.", "The listed frequencies are harmonic, at Γ and transverse, with each degenerate set given once, and a negative one is imaginary. Stability away from Γ wasn't calculated.", "The remaining notes are on the crystal's structure and ground state.", "The gap in r²SCAN is typically 20 to 30% too narrow, by our tests."], "caution": "The crystal's structure or ground state is in some doubt; see the notes after the results.", "values": {"static_permittivity": null, "electronic_permittivity": 2.55, "ionic_permittivity": null, "refractive_index": 1.6, "principal_refractive_indices": [1.579, 1.579, 1.628], "birefringence": 0.048, "reflectance_below_the_gap": 0.053, "electronic_polarisability_Å3_per_formula_unit": 15.2, "static_permittivity_tensor": null, "electronic_permittivity_tensor": [[2.49, 0, 0], [0, 2.49, 0], [0, 0, 2.65]], "born_charges_e": [{"site": "Na", "mean": 1.19, "tensor": [[1.01, 0, 0], [0, 1.32, 0], [0, -0.03, 1.25]]}, {"site": "La", "mean": 4.13, "tensor": [[3.67, 0, 0], [0, 4.31, 0.02], [0, -0.21, 4.39]]}, {"site": "H", "mean": 0.49, "tensor": [[0.71, 0.05, 0.12], [0.13, 0.35, 0.05], [0.13, 0.03, 0.4]]}, {"site": "S", "mean": 3.57, "tensor": [[4.05, -0.24, -0.12], [0, 2.68, 0.18], [0.1, 0.05, 3.98]]}, {"site": "O1", "mean": -0.97, "tensor": [[-1.29, 0, 0], [0, -0.92, -0.07], [0, -0.04, -0.71]]}, {"site": "O2", "mean": -1.64, "tensor": [[-1.0, -0.61, 0.25], [-0.54, -2.35, 0.8], [0.23, 0.8, -1.58]]}, {"site": "O3", "mean": -1.48, "tensor": [[-1.54, 0.09, -0.36], [0.07, -0.97, 0.04], [-0.39, 0.04, -1.94]]}, {"site": "O4", "mean": -1.44, "tensor": [[-1.01, -0.17, 0.1], [-0.16, -1.37, 0.29], [0.06, 0.34, -1.95]]}, {"site": "O5", "mean": -1.67, "tensor": [[-2.6, 0.01, -0.72], [-0.06, -1.02, 0.03], [-0.81, 0.05, -1.38]]}], "infrared_active_frequencies_cm-1": [-148, -122, 45, 46, 67, 73, 92, 101, 107, 114, 119, 119, 125, 135, 143, 146, 152, 158, 158, 169, 175, 177, 187, 190, 192, 196, 202, 213, 214, 222, 299, 314, 320, 353, 411, 418, 430, 443, 467, 484, 487, 498, 584, 596, 605, 605, 610, 612, 640, 649, 659, 997, 998, 999, 1091, 1097, 1103, 1112, 1119, 1121, 1143, 1150, 1207, 1609, 3715, 3778, 3779], "permittivity_that_each_adds": null, "other_optical_frequencies_cm-1": [63, 90, 122, 137, 142, 161, 181, 202, 303, 378, 437, 474, 583, 597, 657, 1002, 1092, 1104, 1125, 1613, 3714], "highest_polar_longitudinal_frequency_cm-1": 3783}, "measured": ["Measured: refractive index 1.586 (single crystal, at 589 nm, along c).", "Measured: refractive index 1.564 (single crystal, at 589 nm, in the basal plane)."], "structure": {"cell": {"a": 7.075, "c": 12.956}, "sites": [["Na", "3a", 0.4759, 0, "1/3"], ["La", "3b", 0.435, 0, "5/6"], ["H", "6c", 0.06, 0.9534, 0.5311], ["S", "6c", 0.0119, 0.4551, 0.413], ["O", "3b", 0.0762, 0, "5/6"], ["O", "6c", 0.1171, 0.6191, 0.8459], ["O", "6c", 0.1322, 0.3953, 0.9854], ["O", "6c", 0.1345, 0.64, 0.3412], ["O", "6c", 0.1607, 0.4068, 0.473]], "relaxed_in": "r²SCAN", "starting_structure": "a measured one from the Crystallography Open Database"}, "ground_state": {"method": "r²SCAN", "program": "dft", "energy_above_hull_meV_per_atom": 0, "magnetic_order": "none"}, "notes_on_the_results": {"notes": ["The static permittivity is too unsure to count as a result. A vibration at Γ is imaginary, at 148i cm⁻¹, so in r²SCAN the crystal would distort, unless zero-point motion or heat holds it. The ions' response holds only at a minimum. Moving the atoms along the vibration at 148i cm⁻¹ would lower the space group to P3_1. From the electrons and the real vibrations alone, the static permittivity would be 6.71 in the plane of a and b and 9.25 along c, with a mean of 7.56. That leaves out a polar vibration that came out imaginary or at zero, so a real crystal's value may be far higher for a field along that vibration's dipole.", "The lowest optical vibration's kinetic energy is 50% O and 46% H, and the highest one's 93% H.", "By site, the lowest vibration's kinetic energy is 46% H, 19% O1, 15% O5 and 10% O3.", "The remaining notes are on the crystal's structure and ground state.", "Learned potentials relaxed some other structures of this formula and put them higher, and DFT didn't calculate them, so one may still be lower."]}, "run_times": {"this_property": ["r²SCAN DFPT Γ-point phonons, permittivity and Born charges with their ground state (45 atoms, 36 k-points, further k-points of its own for the field's response): 4.6 min on 16 vCPUs (Intel Xeon)."]}}